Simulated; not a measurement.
{"formula": "Y2SnSi", "space_group": "P2_1/m", "property": "electric field gradients and quadrupole couplings", "method": {"name": "r²SCAN", "program": "dft", "known_error": "In our tests on 74 crystals, 83 quadrupole couplings of various elements lay typically 10% from the measured ones, and within 25% four times in five, though small ones can be far off."}, "notes": ["The gradients are for atoms at rest. Vzz is the tensor's principal value of largest size. A site's number counts its element's sites in the structure's order.", "Spin–orbit coupling is left out, which can move the gradients at and beside Sn. In our tests it moved some heavy elements' by next to nothing, and Bi's in Bi₂Se₃ by over half."], "caution": "Some of these results are doubtful; see the notes after them.", "values": {"sites": {"Y1": {"Vzz_1e21_V_per_m2": -1.62, "asymmetry": 0.69}, "Y2": {"Vzz_1e21_V_per_m2": -1.75, "asymmetry": 0.79}, "Sn": {"Vzz_1e21_V_per_m2": -14.9, "asymmetry": 0.55}, "Si": {"Vzz_1e21_V_per_m2": -2.93, "asymmetry": 0.47, "Vzz_axis": "at 89° to its shortest bond (to Sn)"}}}, "structure": {"cell": {"a": 5.967, "b": 4.041, "c": 8.592, "beta": 107.78}, "sites": [["Y", "2e", 0.1916, 0.25, 0.4201], ["Y", "2e", 0.7252, 0.25, 0.9402], ["Sn", "2e", 0.622, 0.25, 0.2908], ["Si", "2e", 0.118, 0.25, 0.7945]], "relaxed_in": "r²SCAN", "starting_structure": "a calculated one from the Alexandria database"}, "ground_state": {"method": "r²SCAN", "program": "dft", "energy_above_hull_meV_per_atom": 44, "magnetic_order": "none"}, "notes_on_the_results": {"notes": ["By Löwdin's projections, Si's p orbital along the axis of Vzz holds 1.16 electrons, and the two across it 0.97 each on average. These counts move charge from anions to cations, so they compare only between sites with like neighbours, and to about 0.03 electron. In our tests an imbalance of under 0.2 electron followed the gradient poorly.", "At Y1, Y2 and Sn, a coarser mesh of k-points may change the gradient by up to a quarter, or by 0.04 × 10²¹ V/m² where it is small."]}, "run_times": {"this_property": ["r²SCAN single point with electric field gradients, 2 runs (8 atoms): 14 s (968 k-points) and 24 s (1,960 k-points) on 16 vCPUs (AMD EPYC).", "r²SCAN single point (8 atoms, 420 k-points): 11 s on 16 vCPUs (AMD EPYC).", "Together these used 13 vCPU-minutes."]}}